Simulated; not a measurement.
{"formula": "SnTa2O6", "space_group": "C2/c", "property": "point defect", "of": {"defect": "Ta on Sn's site"}, "method": {"name": "DD-RSH-CAM supercell at one k-point, with the atoms held where r²SCAN left them after a search in PBEsol, and corrected for its size", "program": "VASP 6.6.1, with our DFT code for the band gap and the permittivities, and pydefect 0.10.1 for the correction", "known_error": "This sort of defect wasn't checked systematically, but donors' levels deeper than 0.1 eV were 0.4 eV from measured ones on average, and anion vacancies' 0.2 eV."}, "notes": ["Charges from +3 to +1 were calculated, in a supercell of 72 atoms whose images lie 10.4 Å apart. There, at one mean-value k-point, away from Γ, VASP relaxed nine defect structures with PBEsol, and then, with r²SCAN, the best at each charge that the defect held. A relaxation stops, often at its first step in the second functional, once it is predicted to gain under 4 meV more in the first or 8 meV in the second, and that gain is counted. One that runs out of steps may have up to 50 meV left. The size correction (after Kumagai and Oba) uses a static permittivity of 21 to 123 by axis.", "Where Ta has a partly filled d or f shell, its levels are less sure, since its structures and spins are r²SCAN's, and a hybrid too can misplace such a shell.", "Each charge's spin was chosen in PBEsol, at a k-point that splits degenerate levels, so a higher one may be the true one. Places off the site weren't searched at a charge of +3, and so small an ion may lie lower at one. Only the nearest neighbours are listed, so longer bonds may be left out.", "The remaining notes are on the crystal's structure and ground state.", "The gap in r²SCAN is typically 20 to 30% too narrow, by our tests."], "caution": "Some of these results are doubtful; see the notes after them.", "values": {"host_band_gap_eV": 3.5, "stable_charges": [3, 2, 1, 0], "further_charges_may_be_stable": true, "transition_levels": [{"charges": "+3/+2", "above_valence_band_eV": 1.35, "below_conduction_band_eV": 2.14}, {"charges": "+2/+1", "above_valence_band_eV": 2.37, "below_conduction_band_eV": 1.12}, {"charges": "+1/0", "above_valence_band_eV": null, "below_conduction_band_eV": null}]}, "structure": {"cell": {"a": 17.264, "b": 4.87, "c": 5.556, "beta": 91.38}, "sites": [["Sn", "4e", 0, 0.2289, 0.25], ["Ta", "8f", 0.1699, 0.2434, 0.6635], ["O", "8f", 0.073, 0.08, 0.5945], ["O", "8f", 0.1442, 0.4594, 0.928], ["O", "8f", 0.2188, 0.062, 0.3515]], "relaxed_in": "r²SCAN", "starting_structure": "a calculated one from the Materials Project"}, "ground_state": {"method": "r²SCAN", "program": "our DFT code", "energy_above_hull_meV_per_atom": 0, "magnetic_order": "none"}, "notes_on_the_results": {"notes": ["VASP then ran DD-RSH-CAM on three of the defect's structures and on the perfect cell, with the atoms held. Those are the states that were stable in r²SCAN or might become so, and the hybrid hasn't tested any other charge. The valence-band top is the perfect cell's highest level, moved by r²SCAN's step from its k-point to the true top, and the gap of 3.5 eV is DD-RSH-CAM's by our DFT code. These values leave out spin–orbit coupling, which narrows the ground state's gap by 0.05 eV. DD-RSH-CAM's share of exact exchange falls from 100% at short range to 18% at long range, which is the inverse of the crystal's electronic permittivity, and is half way between at 0.4 Å. Where a band edge is made of d levels whose shell isn't full, DD-RSH-CAM's gap can be far too wide: by 1 to 3 eV in the monoxides from MnO to NiO (Liu et al., 2020, J. Phys.: Condens. Matter 32, 015502). In our tests it is 0.7 eV too wide in TiO₂, whose shell is empty, and in LiCoO₂, whose cobalt has no moment, it is 6.5 eV where HSE06 gives 4.2.", "As the Fermi level rises through the gap, the defect's charge goes from +3 to +2, then +1, then 0. (+3/+2) lies 1.35 eV above the valence-band top and 2.14 eV below the conduction-band bottom. (+2/+1) lies 2.37 eV above the valence-band top and 1.12 eV below the conduction-band bottom. (+1/0) isn't settled: at a charge of 0, a further electron may well be held like the one before it, but this method can't show by how much. It isn't known whether the defect can turn negative.", "Counting from the valence-band top, the study from r²SCAN's energies, in HSE06's gap of 3.0 eV, has (+3/+2) at 1.28 eV; (+2/+1) at 2.23 eV; (+1/0) not settled. That puts (+3/+2) 1.75 eV and (+2/+1) 0.80 eV below HSE06's conduction-band bottom.", "At a charge of +3, it has 4 O at 1.82 to 2.00 Å, where Sn had 4 O at 2.16 to 2.38 Å, and lies 0.5 Å off the site. At a charge of +2, with one unpaired electron and 83% of the atoms' spin on one Ta, it has 4 O at 1.89 to 2.02 Å, where Sn had 4 O at 2.16 to 2.38 Å, and lies 0.6 Å off the site. At a charge of +1, with two unpaired electrons and 78% of the atoms' spin on one Ta, it has 4 O at 1.92 to 2.08 Å, where Sn had 4 O at 2.16 to 2.38 Å, and lies 0.6 Å off the site.", "At a charge of +3, DD-RSH-CAM leaves a force of 1.6 eV/Å, net of any in the perfect cell, on an atom, so that state might gain up to some tenths of an eV by relaxing.", "The remaining notes are on the crystal's structure and ground state.", "The crystal's relaxation began in space group Cc with 18 atoms in the primitive cell, and ended within 0.03 Å of the higher symmetry of space group C2/c."]}, "run_times": {"this_property": ["Our DFT code, r²SCAN DFPT permittivity and Born charges with their ground state (18 atoms, 72 k-points, further k-points of its own for the field's response): 17 s on 16 vCPUs (AMD EPYC).", "Our DFT code, RPA@r²SCAN dielectric matrix at one q-point with its ground state (18 atoms, 6 k-points, 974 empty bands, 150 eV screening cutoff): 24 s on 16 vCPUs (AMD EPYC).", "Our DFT code, DD-RSH-CAM single point (18 atoms, 36 k-points): 48 s on 16 vCPUs (AMD EPYC).", "Our DFT code, DD-RSH-CAM's screened stand-in single point with band energies (18 atoms, 36 k-points, bands at 3 k-points): 75 s on 16 vCPUs (AMD EPYC).", "Our DFT code, r²SCAN single point (18 atoms, 36 k-points): 8 s on 4 vCPUs (AMD EPYC).", "Our DFT code, HSE06 single point with band energies (18 atoms, 36 k-points, bands at 3 k-points): 67 s on 16 vCPUs (AMD EPYC).", "Our DFT code, r²SCAN single point with band energies (18 atoms, 100 k-points, bands at 4 k-points): 13 s on 4 vCPUs (AMD EPYC).", "Our DFT code, r²SCAN DFPT Γ-point phonons, permittivity and Born charges with their ground state (18 atoms, 72 k-points, further k-points of its own for the field's response): 49 s on 16 vCPUs (AMD EPYC).", "pydefect, finite-size charge corrections, 15 runs: 2 to 3 s each on 4 vCPUs (AMD EPYC), summing to 41 s.", "Its runs, timed or not, include those on the perfect crystal, and the semilocal search for the defect's structures."]}}